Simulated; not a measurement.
{"formula": "CoRu", "space_group": "Pmma", "property": "surface energy and work function", "of": {"face": "(1 0 1)", "termination": "Co, with Ru at 1.02 Å beneath it as cut"}, "method": {"name": "r²SCAN on a slab", "program": "dft", "known_error": "In our r²SCAN tests on four faces of Fe and Ni, work functions were 0.25 to 1.0 eV too low, and Fe's mean surface energy matched measurement; other magnets' are untested."}, "notes": ["Those differ slightly, which adds to the error of any difference between the runs, and can by itself fail a check.", "The slab was started in the crystal's magnetic order, and no other was tried at the face.", "The surface stress is rough: in our test on one face of a metal, it went from 0.8 to 1.9 N/m with the mesh and the thickness.", "The moments are sizes, for each element's outermost atoms, however deep those lie. Each is within a sphere whose radius is about 0.4 of its atom's shortest bond, so a change in that bond at the face changes the value by that alone.", "The cut breaks 49.8 Co–Ru (2.56 to 2.62 Å), 6.2 Co–Co (2.53 Å) and 6.2 Ru–Ru (2.58 Å) bonds per nm², for the two new faces together.", "The slab is bare and stoichiometric. A learned potential (PET-OMat) chose its cut and starting positions, from which r²SCAN relaxed it. A reconstruction may have been missed, and no other thickness was tried.", "The remaining notes are on the crystal's structure and ground state.", "r²SCAN puts the magnetic metals Cr, Fe and Co too low in energy beside many of their compounds, so one that has been made can seem unstable, most of all where that element is among its competing phases.", "r²SCAN can give a metal moments that are too large, or that the real one lacks, and can choose the wrong order."], "structure": {"cell": {"a": 4.134, "b": 2.654, "c": 4.422}, "sites": [["Co", "2e", 0.25, 0, 0.1644], ["Ru", "2f", 0.25, 0.5, 0.6747]], "relaxed_in": "r²SCAN", "starting_structure": "an ordered model of a disordered alloy, made by putting other elements into a structure from the Materials Project or the Crystallography Open Database and relaxing it with the learned potential PET-OMat", "slab": {"atoms": 32, "thickness_A": 12.1, "surface_cell": {"a": 2.65, "b": 12.11, "gamma": 90.0}}}, "values": {"surface_energy_J_per_m2": 2.67, "work_function_eV": 4.59, "tensile_surface_stress_averaged_over_directions_N_per_m": 2.1, "outer_atoms_move_out_from_slab_middle_A": {"Co": -0.13}, "moment_within_spheres_of_topmost_atoms_μB": {"Co": 2.0, "Ru": 0.84}, "their_moment_within_spheres_in_the_crystal_μB": {"Co": 1.68, "Ru": 0.31}}, "ground_state": {"method": "r²SCAN", "program": "dft", "energy_above_hull_meV_per_atom": 183, "magnetic_order": "antiferromagnetic"}, "run_times": {"this_property": ["The learned potential PET-OMat, first guess at the structure, which DFT may not use (8 atoms): 9 s on 4 vCPUs (Intel Xeon).", "The learned potential PET-OMat, screening and relaxations of candidate slabs, 3 runs (at most 96 atoms): from 35 s (1 face) to 81 s (12 faces) on 16 vCPUs (AMD EPYC), summing to 2.5 min.", "r²SCAN relaxation in a fixed cell, 2 runs (spin-polarised, cell with vacuum, 5 steps): 36 s (24 atoms, 70 k-points) and 48 s (32 atoms, 42 k-points) on 16 vCPUs (AMD EPYC).", "r²SCAN single point, 5 runs (spin-polarised): from 17 s (8 atoms, 2,352 k-points) to 52 s (16 atoms, 294 k-points, cell with vacuum) on 16 vCPUs (AMD EPYC), summing to 2.8 min.", "r²SCAN relaxation in a fixed cell (16 atoms, 126 k-points, spin-polarised, cell with vacuum, 4 steps): 2.3 min on 16 vCPUs (AMD EPYC).", "r²SCAN single point (32 atoms, 105 k-points, spin-polarised, cell with vacuum): 8.3 min on 16 vCPUs (AMD EPYC).", "Together these used 4.6 vCPU-hours.", "These runs were for 3 cuts of its faces together."]}}